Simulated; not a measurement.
{"formula": "ZnIn3", "space_group": "P4/mmm", "property": "Bader charges", "method": {"name": "r²SCAN, with Bader's analysis of the density", "program": "our DFT code", "known_error": "In our tests on over 100 crystals, our DFT code's and VASP's mean charges of an element differed by 0.01 e in the median, and by about 0.3 e at most, in perchlorates, where our DFT code's match a calculation with all the electrons."}, "notes": ["A Bader charge is not an oxidation state: in a salt it's usually smaller, and in an alloy it also counts how the atoms share the space.", "Our own script averages the atoms' charges, and gives any maximum of the density on a bond between two like atoms of a non-metal or metalloid to those atoms.", "Electrons between the atoms, as in an electride, count as an atom's unless the density has a maximum there."], "caution": "The crystal's structure or ground state is in some doubt; see the notes after the results.", "values": {"mean_charges_e": {"Zn": -0.09, "In": 0.03}, "mean_basin_volumes_Å3": {"Zn": 18.2, "In": 25.0}}, "structure": {"cell": {"a": 3.242, "c": 8.861}, "sites": [["Zn", "1a", 0, 0, 0], ["In", "1b", 0, 0, 0.5], ["In", "2h", 0.5, 0.5, 0.2172]], "relaxed_in": "r²SCAN", "starting_structure": "a calculated one from the Alexandria database"}, "ground_state": {"method": "r²SCAN", "program": "our DFT code", "energy_above_hull_meV_per_atom": 75, "magnetic_order": "none"}, "notes_on_the_results": {"notes": ["The remaining notes are on the crystal's structure and ground state.", "The crystal's relaxation moved far from the starting structure.", "Another structure of this formula, one from Alexandria in space group R-3m, lies 15 meV per atom below the crystal."]}, "run_times": {"this_property": ["Our DFT code, r²SCAN single point with Bader charges (4 atoms, 2,250 k-points): 14 s on 4 vCPUs (AMD EPYC)."]}}